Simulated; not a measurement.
{"material": "GaGeTe on MoSi₂N₄", "family": "stacked monolayers of unlike semiconductors", "design": {"first": "MoSi2N4", "second": "GaGeTe"}, "what": "The band offsets of one monolayer on another. The barrier for an electron is the second sheet's conduction edge less the first's, and for a hole the first's valence edge less the second's. Where a sheet's two faces are of different elements, the one named last faces the other sheet. A polar sheet's free structure may be given either way up. No sheet's stability was tested. Structures are Cartesian, in Å.", "method": "Each free sheet is relaxed in r²SCAN+rVV10 within its structure type, after a rough relaxation in PBEsol. Its band edges against the vacuum are HSE06's, with r²SCAN's shift by spin–orbit coupling. A slightly strained common cell, relaxed in r²SCAN+rVV10, adds the dipole that joining makes. It stands for a twisted or incommensurate stack, on which the spacing and binding depend. The sheets' mixing of states and screening of each other are left out, as are excitons, and an alloy is one ordered cell. All is in VASP, without spin polarisation.", "check_against_measurements": {"summary": "No barrier for electrons was scored against a measurement in this family. Five between dichalcogenides of Mo, W or Pt were missed by 0.07 eV on average (Baranowski 2017, Li 2021, Catanzaro 2023, Zhao 2024, Zhang 2025). The one that was found for another sheet, from MoS₂ into BN, is converted from two measurements for holes that disagree (Xing 2020, Huberich 2026), and the calculation is 1.3 eV under their mean. The barrier for holes failed its check, mostly through doubtful measurements that it missed by up to 2.8 eV, as from WSe₂ into SnS₂ (Zribi 2019). It was 0.4 to 0.5 eV too small into BN from three dichalcogenides (Ulstrup 2019, Sushko 2020, Magorrian 2022), and 0.4 too large from MoSe₂ into PbI₂ (Xiao 2020). From WS₂ into GaS it is 0.97 eV, against 0.58 for stoichiometric GaS and 0.92 for a sulphur-poor film (Lu 2021). The least change below is a guess from those misses. No binding energy was checked.", "properties": {"barrier for electrons": {"bar": "unchecked", "least_change_taken_as_resolved": "0.6 eV"}}, "failed": {"barrier for holes": "an error in a change of 1.12 eV, against a bar of 0.35 and 1.07 for predicting no change, mostly through three doubtful measurements among nine"}}, "caution": "Some of these results are doubtful; see the notes after them.", "first": {"name": "MoSi2N4", "formula": "MoSi2N4", "structure_type": "seven planes, like MoSi₂N₄", "edges_against_the_facing_vacuum_eV": {"r2SCAN": {"valence": -5.444, "conduction": -3.516}, "HSE06": {"valence": -5.892, "conduction": -3.493}, "HSE06_with_spin_orbit_shift": {"valence": -5.893, "conduction": -3.497}}, "edges_in_this_cell's_zone": ["Γ", "K"], "gap_eV": 2.396, "least_direct_gap_eV": 2.538, "vacuum_rise_from_far_to_facing_side_eV": -0.0, "before_relaxing": {"symbols": ["N", "Si", "N", "Mo", "N", "Si", "N"], "cell": [[2.9484, 0.0, 0.0], [-1.4742, 2.553389, 0.0], [0.0, 0.0, 21.283563]], "positions": [[1.4742, 0.85113, 7.0], [0.0, 1.70226, 7.643982], [0.0, 1.70226, 9.463982], [0.0, 0.0, 10.641782], [0.0, 1.70226, 11.819581], [0.0, 1.70226, 13.639581], [1.4742, 0.85113, 14.283563]]}, "relaxed": {"symbols": ["N", "Si", "N", "Mo", "N", "Si", "N"], "cell": [[2.891217, 0.0, 0.0], [-1.445609, 2.503867, 0.0], [0.0, 0.0, 20.957404]], "positions": [[1.445609, 0.834622, 7.0], [0.0, 1.669245, 7.495911], [0.0, 1.669245, 9.231317], [0.0, -0.0, 10.478702], [0.0, 1.669245, 11.726088], [0.0, 1.669245, 13.461494], [1.445609, 0.834622, 13.957404]]}}, "second": {"name": "GaGeTe", "formula": "GaGeTe", "structure_type": "a honeycomb of Ge between two of GaTe", "edges_against_the_facing_vacuum_eV": {"r2SCAN": {"valence": -5.167, "conduction": -3.912}, "HSE06": {"valence": -5.391, "conduction": -3.722}, "HSE06_with_spin_orbit_shift": {"valence": -5.299, "conduction": -3.714}}, "edges_in_this_cell's_zone": ["0.07 Å⁻¹ from Γ", "Γ"], "gap_eV": 1.585, "least_direct_gap_eV": 1.588, "vacuum_rise_from_far_to_facing_side_eV": 0.0, "before_relaxing": {"symbols": ["Ga", "Ge", "Te", "Ge", "Ga", "Te"], "cell": [[4.131088, 0.0, 0.0], [-2.065544, 3.577627, 0.0], [0.0, 0.0, 22.272338]], "positions": [[0.0, 0.0, 14.005395], [0.0, 0.0, 11.530852], [0.0, 2.385085, 15.272338], [2.065544, 1.192542, 10.741486], [2.065544, 1.192542, 8.266943], [0.0, 2.385085, 7.0]]}, "relaxed": {"symbols": ["Ga", "Ge", "Te", "Ge", "Ga", "Te"], "cell": [[4.049257, 0.0, 0.0], [-2.024629, 3.50676, 0.0], [0.0, 0.0, 22.171237]], "positions": [[0.0, 0.0, 13.910005], [0.0, 0.0, 11.484491], [0.0, 2.33784, 15.171237], [2.024629, 1.16892, 10.686745], [2.024629, 1.16892, 8.261232], [0.0, 2.33784, 7.0]]}}, "alignment": "type I, with both carriers lowest in GaGeTe", "barriers_from_first_into_second_eV": {"electron": -0.177, "hole": -0.634}, "stack": {"principal_strains": [[0.0298, 0.0298], [-0.0273, -0.0273]], "spacing_A": 3.611, "rigid_binding_meV_per_A2": 16.58, "rise_of_second_sheet_by_the_dipole_eV": 0.04, "before_relaxing": {"symbols": ["N", "Si", "N", "Mo", "N", "Si", "N", "N", "Si", "N", "Mo", "N", "Si", "N", "N", "Si", "N", "Mo", "N", "Si", "N", "N", "Si", "N", "Mo", "N", "Si", "N", "N", "Si", "N", "Mo", "N", "Si", "N", "N", "Si", "N", "Mo", "N", "Si", "N", "N", "Si", "N", "Mo", "N", "Si", "N", "Ga", "Ge", "Te", "Ge", "Ga", "Te", "Ga", "Ge", "Te", "Ge", "Ga", "Te", "Ga", "Ge", "Te", "Ge", "Ga", "Te", "Ga", "Ge", "Te", "Ge", "Ga", "Te"], "cell": [[7.877179, 0.0, 0.0], [-3.938589, 6.821837, 0.0], [0.0, 0.0, 32.413641]], "positions": [[3.93859, 2.273946, 7.0], [3.375933, 0.649699, 7.495911], [3.375933, 0.649699, 9.231317], [5.0639, 0.974548, 10.478702], [3.375933, 0.649699, 11.726088], [3.375933, 0.649699, 13.461494], [3.93859, 2.273946, 13.957404], [3.375934, 5.197591, 7.0], [2.813278, 3.573343, 7.495911], [2.813278, 3.573343, 9.231317], [4.501245, 3.898192, 10.478702], [2.813278, 3.573343, 11.726088], [2.813278, 3.573343, 13.461494], [3.375934, 5.197591, 13.957404], [1.125312, 3.248494, 7.0], [0.562655, 1.624247, 7.495911], [0.562655, 1.624247, 9.231317], [2.250622, 1.949096, 10.478702], [0.562655, 1.624247, 11.726088], [0.562655, 1.624247, 13.461494], [1.125312, 3.248494, 13.957404], [6.751868, 1.299398, 7.0], [2.250622, 6.496988, 7.495911], [2.250622, 6.496988, 9.231317], [0.0, 0.0, 10.478702], [2.250622, 6.496988, 11.726088], [2.250622, 6.496988, 13.461494], [6.751868, 1.299398, 13.957404], [0.562656, 6.172139, 7.0], [-0.0, 4.547891, 7.495911], [-0.0, 4.547891, 9.231317], [1.687967, 4.87274, 10.478702], [-0.0, 4.547891, 11.726088], [-0.0, 4.547891, 13.461494], [0.562656, 6.172139, 13.957404], [-1.687967, 4.223042, 7.0], [5.626556, 2.598795, 7.495911], [5.626556, 2.598795, 9.231317], [-0.562656, 2.923644, 10.478702], [5.626556, 2.598795, 11.726088], [5.626556, 2.598795, 13.461494], [-1.687967, 4.223042, 13.957404], [1.687967, 0.32485, 7.0], [-2.813278, 5.522439, 7.495911], [-2.813278, 5.522439, 9.231317], [-1.125311, 5.847289, 10.478702], [-2.813278, 5.522439, 11.726088], [-2.813278, 5.522439, 13.461494], [1.687967, 0.32485, 13.957404], [-1.659295, 3.580918, 18.503636], [-1.659295, 3.580918, 20.92915], [0.31, 2.443945, 17.242404], [6.217884, 1.306972, 21.726896], [6.217884, 1.306972, 24.152409], [0.31, 2.443945, 25.413641], [2.279295, 3.580918, 18.503636], [2.279295, 3.580918, 20.92915], [4.248589, 2.443945, 17.242404], [2.279294, 1.306972, 21.726896], [2.279294, 1.306972, 24.152409], [4.248589, 2.443945, 25.413641], [0.31, 0.17, 18.503636], [0.31, 0.17, 20.92915], [-1.659295, 5.854864, 17.242404], [4.248589, 4.717891, 21.726896], [4.248589, 4.717891, 24.152409], [-1.659295, 5.854864, 25.413641], [4.248589, 0.17, 18.503636], [4.248589, 0.17, 20.92915], [2.279295, 5.854864, 17.242404], [0.31, 4.717891, 21.726896], [0.31, 4.717891, 24.152409], [2.279295, 5.854864, 25.413641]]}, "relaxed": {"symbols": ["N", "Si", "N", "Mo", "N", "Si", "N", "N", "Si", "N", "Mo", "N", "Si", "N", "N", "Si", "N", "Mo", "N", "Si", "N", "N", "Si", "N", "Mo", "N", "Si", "N", "N", "Si", "N", "Mo", "N", "Si", "N", "N", "Si", "N", "Mo", "N", "Si", "N", "N", "Si", "N", "Mo", "N", "Si", "N", "Ga", "Ge", "Te", "Ge", "Ga", "Te", "Ga", "Ge", "Te", "Ge", "Ga", "Te", "Ga", "Ge", "Te", "Ge", "Ga", "Te", "Ga", "Ge", "Te", "Ge", "Ga", "Te"], "cell": [[7.877179, 0.0, 0.0], [-3.938589, 6.821837, 0.0], [0.0, 0.0, 32.737074]], "positions": [[3.939107, 2.274174, 7.0], [3.376428, 0.649974, 7.462959], [3.376429, 0.649906, 9.201798], [5.064641, 0.97454, 10.42708], [3.3754, 0.647989, 11.648745], [3.37514, 0.649779, 13.386941], [3.937173, 2.273433, 13.837936], [3.376369, 5.197943, 7.000063], [2.81375, 3.573586, 7.462831], [2.813777, 3.573931, 9.201487], [4.502509, 3.898751, 10.42592], [2.813712, 3.575067, 11.647024], [2.814739, 3.574157, 13.38427], [3.379359, 5.195683, 13.851695], [1.125673, 3.248589, 7.00008], [0.563077, 1.624424, 7.463408], [0.562809, 1.624303, 9.202546], [2.250667, 1.949345, 10.425939], [0.562317, 1.625522, 11.652893], [0.562722, 1.626348, 13.392195], [1.129108, 3.252128, 13.849375], [6.752357, 1.299545, 7.000048], [2.251159, 6.497249, 7.463529], [2.251473, 6.497541, 9.202814], [0.000494, 0.000497, 10.428572], [2.250794, 6.497083, 11.654125], [2.251298, 6.496546, 13.394225], [6.751432, 1.299716, 13.857288], [0.563272, 6.172341, 7.00007], [0.000481, 4.548102, 7.463121], [0.000557, 4.548227, 9.202002], [1.68831, 4.873879, 10.426398], [-3.1e-05, 4.549161, 11.651647], [0.000689, 4.548802, 13.390728], [0.561095, 6.173425, 13.855939], [-1.687571, 4.223325, 7.000058], [5.627013, 2.598977, 7.463099], [5.627374, 2.59883, 9.202037], [-0.561884, 2.924187, 10.426828], [5.628673, 2.599, 11.64991], [5.626965, 2.598274, 13.388505], [-1.686725, 4.220819, 13.855439], [1.688377, 0.325103, 7.00009], [-2.81289, 5.522748, 7.4633], [-2.813003, 5.523112, 9.202338], [-1.124865, 5.847374, 10.426034], [-2.811059, 5.522606, 11.652277], [-2.811246, 5.522554, 13.39161], [1.687694, 0.327318, 13.853392], [-1.655641, 3.584581, 18.77442], [-1.660126, 3.581027, 21.184179], [0.309897, 2.442043, 17.461463], [6.215778, 1.306202, 22.013926], [6.214655, 1.302441, 24.425953], [0.307621, 2.44136, 25.736817], [2.278815, 3.583747, 18.770533], [2.276993, 3.581278, 21.182841], [4.253396, 2.447238, 17.469175], [2.276917, 1.306429, 22.013896], [2.275795, 1.302898, 24.425921], [4.246344, 2.441204, 25.736706], [0.311459, 0.171097, 18.771318], [0.30802, 0.169321, 21.182915], [-1.657619, 5.854244, 17.460299], [4.246776, 4.716974, 22.014083], [4.245164, 4.713464, 24.426005], [-1.661631, 5.852318, 25.736444], [4.249796, 0.17086, 18.773011], [4.24623, 0.169706, 21.183647], [2.277382, 5.85867, 17.460382], [0.308051, 4.717482, 22.015054], [0.307039, 4.713616, 24.426159], [2.277189, 5.852286, 25.737074]]}}, "notes_on_the_results": {"warnings": ["One barrier is too near zero for this method to settle the type of alignment."]}, "run_times": ["r²SCAN+rVV10 relaxation of a free sheet in VASP, on 11×11 k-points (7 atoms): 274 s on 16 vCPUs (AMD EPYC).", "r²SCAN and HSE06 bands of a free sheet in VASP, on 18×18 k-points (7 atoms): 652 s on 16 vCPUs (AMD EPYC).", "r²SCAN bands of a free sheet with spin–orbit coupling in VASP, on 36×36 k-points (7 atoms): 865 s on 16 vCPUs (AMD EPYC).", "r²SCAN+rVV10 relaxation of a free sheet in VASP, on 8×8 k-points (6 atoms): 556 s on 16 vCPUs (AMD EPYC).", "r²SCAN and HSE06 bands of a free sheet in VASP, on 12×12 k-points (6 atoms): 1,013 s on 16 vCPUs (AMD EPYC).", "r²SCAN bands of a free sheet with spin–orbit coupling in VASP, on 24×24 k-points (6 atoms): 362 s on 16 vCPUs (AMD EPYC).", "r²SCAN+rVV10 search for the stack's spacing in VASP, on 3×3 k-points (73 atoms): 2,144 s on 16 vCPUs (Intel Xeon).", "r²SCAN+rVV10 relaxation of the stack in VASP, on 3×3 k-points (73 atoms): 5,140 s on 16 vCPUs (Intel Xeon).", "r²SCAN+rVV10 energy and dipole of the stack in VASP, on 3×3 k-points (73 atoms): 732 s on 16 vCPUs (AMD EPYC).", "r²SCAN+rVV10 energy and dipole of the stack's lower sheet in VASP, on 3×3 k-points (49 atoms): 468 s on 16 vCPUs (AMD EPYC).", "r²SCAN+rVV10 energy and dipole of the stack's upper sheet in VASP, on 3×3 k-points (24 atoms): 2,734 s on 16 vCPUs (AMD EPYC)."]}